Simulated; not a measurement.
{"formula": "CuCrTiS4", "space_group": "P2/m", "property": "Bader charges", "method": {"name": "r²SCAN, with Bader's analysis of the density", "program": "our DFT code", "known_error": "In our tests on over 100 crystals, our DFT code's and VASP's mean charges of an element differed by 0.01 e in the median, and by about 0.3 e at most, in perchlorates, where our DFT code's match a calculation with all the electrons."}, "notes": ["Sites are numbered by element in the order of the structure's list, and are given only where an element's atoms differ by 0.05 e or more.", "A Bader charge is not an oxidation state: in a salt it's usually smaller, and in an alloy it also counts how the atoms share the space.", "Our own script averages the atoms' charges, and gives any maximum of the density on a bond between two like atoms of a non-metal or metalloid to those atoms.", "Electrons between the atoms, as in an electride, count as an atom's unless the density has a maximum there.", "The remaining notes are on the crystal's structure and ground state.", "r²SCAN can give a metal moments that are too large, or that the real one lacks, and can choose the wrong order."], "caution": "The crystal's structure or ground state is in some doubt; see the notes after the results.", "values": {"mean_charges_e": {"Cu": 0.68, "Cr": 1.38, "Ti": 1.83, "S": -0.97}, "charges_of_unlike_sites_e": {"S1": -0.97, "S2": -0.99, "S3": -0.97, "S4": -0.94}, "mean_basin_volumes_Å3": {"Cu": 11.1, "Cr": 9.4, "Ti": 8.8, "S": 22.2}}, "structure": {"cell": {"a": 5.94, "b": 3.458, "c": 11.481, "beta": 89.92}, "sites": [["Cu", "1a", 0, 0, 0], ["Cu", "1h", 0.5, 0.5, 0.5], ["Cr", "2m", 0.0102, 0, 0.744], ["Ti", "2n", 0.4769, 0.5, 0.7554], ["S", "2m", 0.3274, 0, 0.878], ["S", "2m", 0.3344, 0, 0.3665], ["S", "2n", 0.1602, 0.5, 0.1369], ["S", "2n", 0.1691, 0.5, 0.6249]], "relaxed_in": "r²SCAN", "starting_structure": "a calculated one from the Materials Project"}, "ground_state": {"method": "r²SCAN", "program": "our DFT code", "energy_above_hull_meV_per_atom": 81, "magnetic_order": "antiferromagnetic"}, "notes_on_the_results": {"notes": ["The remaining notes are on the crystal's structure and ground state.", "The crystal lies 81 meV per atom above another structure of this formula, one from the Materials Project in space group Imma.", "The ground state's bands, in r²SCAN, touch or overlap only slightly, and that functional can close a real gap."]}, "run_times": {"this_property": ["Our DFT code, r²SCAN single point with Bader charges (28 atoms, 224 k-points, spin-polarised): 2.8 min on 16 vCPUs (Intel Xeon)."]}}